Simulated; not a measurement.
{"formula": "La3AgSiSe7", "space_group": "P6_3", "property": "doping limits", "method": {"name": "r²SCAN supercells of the charged native defects, at one k-point, corrected for their size, and set against HSE06's band edges", "program": "VASP 6.6.1, with our DFT code for the band edges and the permittivity, and pydefect 0.10.1 for the correction", "known_error": "Where two crystals' limits differed by 0.75 eV or more, the one with the lower value had reached the higher measured carrier density in 26 of 26 p-type pairs, mostly against three oxides, and 36 of 47 n-type ones, and in wide gaps the limits can be too hopeful by 0.7 eV or more."}, "notes": ["The limits are from vacancies of Ag, La, Si and Se; the vacancy of a whole SiSe₄ ion; interstitial Ag, La, Si and Se; the antisites Se on Ag, Se on La, Se on Si, Ag on Se, La on Se, La on Ag, Si on Ag, Si on La, Ag on La and Si on Se. Net charges are in brackets, with any spin. With its electrons paired, each is taken at its usual charges, or, if it has none, at growing charges of both signs, up to one that is too great for it, and beyond 4 only as far as its ions' full charges lead. Unpaired electrons are tried where one of those states has a level for them. A listed state needn't be the defect's stable one anywhere in the gap, and at a high charge may include carriers that the host traps beside it. No molecular ion was calculated as an interstitial. The supercell has 48 atoms, and its images lie 10.9 Å apart. There, at one mean-value k-point, away from Γ, VASP relaxed 127 defect structures with PBEsol, and then, with r²SCAN, each defect's best at each charge that it held. A relaxation stops, often at its first step in the second functional, once it is predicted to gain under 4 meV more in the first or 8 meV in the second, and that gain is counted. One that runs out of steps may have up to 50 meV left. The size correction (after Kumagai and Oba) uses a static permittivity of 15.5 to 16.1 by axis.", "A limit is the Fermi level at which the first of these native defects costs nothing, and says nothing of whether a dopant dissolves or is shallow.", "The remaining notes are on the crystal's structure and ground state.", "r²SCAN puts Cu's and Ag's filled d levels too high, so such a compound's gap is typically 0.6 to 1.1 eV too narrow, and can close."], "caution": "The crystal's structure or ground state is in some doubt; see the notes after the results.", "values": {"host_band_gap_eV": 2.36, "p_type_limit_above_valence_band_eV": null, "n_type_limit_below_conduction_band_eV": 0.7, "growth_for_these_limits": "the best for each doping"}, "structure": {"cell": {"a": 10.9, "c": 6.103}, "sites": [["Ag", "2a", 0, 0, 0], ["La", "6c", 0.1247, 0.3578, 0.4606], ["Si", "2b", "1/3", "2/3", 0.8696], ["Se", "2b", "1/3", "2/3", 0.2381], ["Se", "6c", 0.0916, 0.266, 0.9745], ["Se", "6c", 0.1125, 0.5884, 0.7249]], "relaxed_in": "r²SCAN", "starting_structure": "a measured one from the Crystallography Open Database"}, "ground_state": {"method": "r²SCAN", "program": "our DFT code", "energy_above_hull_meV_per_atom": 0, "magnetic_order": "none"}, "notes_on_the_results": {"notes": ["Aligned by the mean electrostatic potential, HSE06's valence-band top lies 0.27 eV below r²SCAN's, and its conduction-band bottom 0.13 eV above r²SCAN's, whose gap is 1.96 eV with the supercell's settings. The chemical potentials are bounded by the crystal's competing phases, calculated in our DFT code with r²SCAN at 0 K. Any lower form of its own formula is ignored.", "p-type limit: not settled, since the whole cell rearranged around one form of interstitial Si (4+), which might pin first. The structures that did settle put it at −0.09 eV or more, counted from the valence-band top into the gap. Only with the Fermi level at that value would the Se vacancy (2+) and Si on Ag (3+) cost nothing. This is with chemical potentials, counted from the elements at 0 K, of −0.10 eV for Ag, −5.62 eV for La, −1.64 eV for Si and −0.22 eV for Se, in equilibrium with solid La₁₀Se₁₉ from the Materials Project and solid Ag₈SiSe₆ from Alexandria. The limit depends on how stable solid Ag₈SiSe₆ really is, for which only a predicted structure was used.", "In that growth, with the Fermi level at the valence-band top, the formation energies, in the order in which the donors would pin it, are 0.18 eV for the Se vacancy (2+), 0.27 eV for Si on Ag (3+), 0.25 eV for interstitial Ag (+), 0.76 eV for Ag on Se (3+), 0.81 eV for Se on Ag (3+), 1.43 eV for the SiSe₄ vacancy (4+), 0.72 eV for La on Ag (2+), 0.79 eV for Se on Ag (2+, spin 1/2), 0.80 eV for Si on Ag (2+, spin 1/2), 1.10 eV for Se on Si (2+), 2.85 eV for La on Se (5+), 2.43 eV for interstitial Si (4+), 2.33 eV for interstitial La (3+), 1.59 eV for Ag on Se (2+, spin 1/2), 0.80 eV for Se on Ag (+), 2.53 eV for interstitial Si (3+, spin 1/2), 3.45 eV for La on Se (4+, spin 1/2), 3.72 eV for La on Se (3+), 2.49 eV for Si on La (2+, spin 1/2), 1.31 eV for Se on Si (+, spin 1/2), 1.47 eV for Ag on Se (+), 3.68 eV for interstitial La (2+, spin 1/2), 2.03 eV for the Se vacancy (+, spin 1/2), 2.06 eV for Se on La (+), 2.29 eV for Si on La (+), 4.60 eV for La on Se (2+, spin 1/2), 2.78 eV for La on Ag (+, spin 1/2) and 6.29 eV for La on Se (+, spin 1). Where a defect costs more at a greater charge, by these energies it never takes that charge with the Fermi level in the gap. Around the Se vacancy (2+), one Si atom nearby moves 1.2 Å away from the site, and then has 4 Se at 2.22 to 2.43 Å.", "n-type limit: 0.70 eV, counted from the conduction-band bottom into the gap. With the Fermi level there, the Ag vacancy (−) costs nothing. This is in the growth that favours n-type doping most, with chemical potentials, counted from the elements at 0 K, of 0.00 eV for Ag, −4.35 eV for La, 0.00 eV for Si and −1.01 eV for Se, in equilibrium with elemental Ag, elemental Si and solid La₂Se₃ (structure by analogy).", "In that growth, with the Fermi level at the conduction-band bottom, the formation energies, in the order in which the acceptors would pin it, are −0.70 eV for the Ag vacancy (−), −0.75 eV for the La vacancy (3−), −0.24 eV for Ag on La (2−), −0.09 eV for the Si vacancy (4−), 0.90 eV for the Si vacancy (3−, spin 1/2), 1.74 eV for Se on La (4−, spin 1/2), 2.25 eV for Se on La (5−), 1.38 eV for Se on La (3−), 1.02 eV for interstitial Se (2−), 1.05 eV for the La vacancy (2−, spin 1/2), 1.73 eV for Si on Se (2−), 1.86 eV for Se on La (2−, spin 1/2), 1.23 eV for Ag on La (−, spin 1/2), 3.72 eV for Ag on Se (3−), 3.06 eV for Ag on Se (2−, spin 1/2), 2.12 eV for interstitial Se (−, spin 1/2), 2.18 eV for Si on Se (−, spin 1/2), 2.28 eV for Ag on Se (−), 6.94 eV for La on Se (3−), 2.65 eV for Se on La (−), 6.54 eV for La on Se (2−, spin 1/2) and 6.73 eV for La on Se (−). Where a defect costs more at a greater charge, by these energies it never takes that charge with the Fermi level in the gap. For a lower form of La on Se (3−) there is only a rough estimate from PBEsol, by which it would pin the Fermi level later. Around the Ag vacancy (−), its 3 nearest Se (at first 2.56 Å away) move about 0.1 Å inwards, and its 2 nearest Ag (at first 3.05 Å away) move by under 0.05 Å on average.", "Se on La (3+) and Se on La (2+) are left out, since each doesn't hold that charge here, and takes electrons from the valence band or from distant atoms. The Se vacancy (2−) and the Se vacancy (−) are left out, since each doesn't hold that charge here, and gives electrons to the conduction band or to distant atoms. Whether a defect holds a charge was tested only in PBEsol or r²SCAN, so a state that is left out might be held with the Fermi level between r²SCAN's band edge and HSE06's. A hole or an electron in a wide orbital that is made of a band's own states is taken to move with that band's edge from r²SCAN to HSE06. The formation energies above include that change, which is 0.27 eV for Si on La (2+, spin 1/2), 0.27 eV for the La vacancy (2−, spin 1/2), 0.26 eV for Ag on Se (3−) and 0.26 eV for La on Se (−).", "The remaining notes are on the crystal's structure and ground state.", "Its volume ends 8% larger than in the measured structure from which it began, which is beyond the usual error."]}, "run_times": {"this_property": ["Our DFT code, r²SCAN single point (24 atoms, 36 k-points): 45 s on 4 vCPUs (Intel Xeon).", "Our DFT code, HSE06 single point with band energies (24 atoms, 36 k-points, bands at 2 k-points): 6.8 min on 32 vCPUs (Intel Xeon).", "Our DFT code, r²SCAN single point with band energies (24 atoms, 45 k-points, bands at 4 k-points): 52 s on 4 vCPUs (Intel Xeon).", "Our DFT code, r²SCAN DFPT Γ-point phonons, permittivity and Born charges with their ground state (24 atoms, 45 k-points, further k-points of its own for the field's response): 3.1 min on 16 vCPUs (AMD EPYC).", "pydefect, finite-size charge corrections, 178 runs: 1 to 4 s each on 4 vCPUs (AMD EPYC), summing to 7.1 min.", "Its runs, timed or not, include those on the perfect crystal, and any on an element, but not those behind its hull of competing phases."]}}